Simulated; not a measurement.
{"film": "amorphous In–Ga–Zn oxide (In:Ga:Zn = 4:2:3)", "defect": "one added H", "method": "Plane-wave PAW DFT in VASP 6.6.1, with the potentials In_d, Ga_d_GW, Zn, O and H, at 450 eV, in a periodic amorphous cell of about 72 metal atoms, made self-consistent at the one k-point (¼, ¼, ¼). Each run begins with a rough one in PBEsol, which in a charged cell gives a BRMIX warning, as it starts from neutral atoms. Every run is a single point at a structure that r²SCAN relaxed in our DFT code, in a cell that a learned potential had quenched. A defect's structure is a minimum from a search about one site. It needn't be the lowest there, nor its charge the stable one. The cell has one defect for about 100 O, and a uniform background cancels any charge. Its O are matched to the perfect film's by the least movement, which also names any vacant site, and a distance from the defect is from the nearest of that site and its H. r²SCAN and LAK are meta-GGAs, and HSE06 is a screened hybrid. A quadrupole coupling, as NMR sees it, is C_Q = eQV_zz/h, where V_zz is the largest principal value in size of the electric field gradient at the nucleus, with the atoms at rest and no spin. η is that tensor's asymmetry, from 0 to 1, and near 1 the sign of C_Q means little. Q is 2.85783 for ²H, −25.58 for ¹⁷O, 772 for ¹¹⁵In, 107 for ⁷¹Ga and 122 for ⁶⁷Zn, in mb (Pyykkö, Mol. Phys. 116, 1328, 2018), the last good to 8%. The cores are frozen, so their polarisation is left out. The atoms described are any H, any hydroxyl's O, the nearest metal to any H on metal and, where electrons are trapped, the nearby metal or pair of metals whose spheres gain most s electrons in r²SCAN. Beside an H, those must also match the metals that hold the electrons in our DFT code. If that leaves no O or no metal, the most changed one is added, which is that within 4 Å whose 1s level the defect moves most, up or down. In, Ga and Zn count as bonded to O within 2.65, 2.35 and 2.5 Å, and to H within 2.45, 2.2 and 2.25, and H to O within 1.3.", "film's_making": "The film is modelled by 6 cubic, periodic and stoichiometric cells of 168 atoms, with no surface and no hydrogen of their own. A learned potential cooled each from a melt, at 10 K/ps from 1,900 to 700 K, at no pressure. 2 more of this film's cells were dropped for beginning to crystallise. r²SCAN relaxed the cells to zero pressure, though a cube keeps a shear stress of about 1 GPa, and aged them: it put a vacancy (neutral, and +2) or a proton at each O, or a hydride beside each metal atom, relaxed, undid that and relaxed again, and kept any form that was over 0.04 eV lower with no O–O or metal–metal bond. A wider search can still find lower ones. A sputtered or ALD film isn't made so, and its structure may differ.", "known_errors": "Against PySCF's r²SCAN with all electrons in 11 small molecules, the gradients at In, Ga and Zn were on average 10 to 12% too small with the usual potentials, and 2 to 4% with semicore ones, which free the next s and p shells. With either they were about 4% too small at O, and 3% too large at H. In four cells of amorphous InGaZnO₄, semicore potentials raised In's by 10%, Ga's by 9% and Zn's by 4%. No value here is corrected for that. In five defects' cells with the usual potentials, a cutoff of 600 eV or four k-points moved an element's in r²SCAN by under 1% on average. No larger cell was tried, and no second code has repeated a film.", "lab_check": "Against seven measured couplings of Zn, Ga and O in crystalline oxides and hydroxides, r²SCAN's median miss was 20%, which misses our bar of 15%, LAK's 20% and HSE06's 18%. r²SCAN's were 20 to 26% too small at three Ga, 43% at the one Zn, and up to 17% too large at three O. With semicore potentials, which we tried afterwards, its median miss was 18%. We found none at In or H, or in a film.", "series": "Quadrupole couplings: added H atoms in amorphous In–Ga–Zn oxide (In:Ga:Zn = 4:2:3)", "cell": {"name": "cell 1, site 87", "atoms_with_no_defect": "In32 Ga16 Zn24 O96", "side_Å": 12.83, "film's_density_g/cm³": 6.04}, "charge": "−1", "hydrogen_is": "a hydroxyl", "atoms_within_4_Å_of_the_defect_or_described_below,_by_their_numbers_in_this_cell,_xyz_in_Å": "H 168: 0.00 0.00 0.00; O 84: 0.64 -0.67 0.31; O 131: -0.71 1.47 -0.89; O 117: -1.22 -0.08 2.07; In 21: 1.29 -1.35 -1.57; In 16: 0.91 0.33 2.30; O 87: -2.71 -0.63 -0.36; Ga 47: -2.13 -1.46 1.27; O 134: 0.96 2.29 1.51; Ga 36: -2.58 1.16 -0.70; O 101: 2.38 0.67 -1.60; O 147: -0.67 -1.67 -2.33; In 23: 0.84 2.08 -2.20; In 17: -0.67 3.18 0.43; Zn 59: 3.37 0.58 0.13; O 154: 3.04 -0.18 1.84; O 163: -1.67 -3.12 0.51; O 73: -2.66 2.32 0.72; In 28: -1.64 -0.12 -3.28; O 77: 0.81 -3.55 -0.76; Zn 67: -1.03 -3.29 -1.45; Zn 63: -2.45 1.30 2.56; O 152: 0.17 0.85 -3.79; O 113: 1.27 3.70 -0.75; In 12: -0.93 3.00 4.02", "about_this_form": ["In r²SCAN this form's highest filled level lies over the conduction edge or within 0.3 eV of it, so in a larger cell the band may take its electrons.", "Its H is bonded as at charge +1, and metals nearby trap the two further electrons. Except in Ga-rich films with no In, such forms nearly always lie over their site's form at +1 in HSE06, even with the Fermi level at the conduction edge.", "The film doesn't go back once this defect is undone, so its changes include a lasting rearrangement."], "nuclei": [{"nucleus": "²H of atom 168", "is": "a hydroxyl's H", "neighbours_(and_how_many_O_each_metal_has)": "nearest O at 0.983 and 1.86 Å; its O has In at 2.11 Å (6 O), In at 2.24 Å (6 O)", "C_Q_MHz": {"r²SCAN": 0.24, "LAK": 0.238, "HSE06": 0.241}, "η": {"r²SCAN": 0.12, "LAK": 0.12, "HSE06": 0.11}}, {"nucleus": "¹⁷O of atom 84", "is": "a hydroxyl's O", "neighbours_(and_how_many_O_each_metal_has)": "In at 2.11 Å (6 O), In at 2.24 Å (6 O); H at 0.983 Å", "from_the_defect_Å": 0.98, "in_the_perfect_film": "Ga at 1.87 Å (4 O), In at 2.22 Å (6 O), In at 2.32 Å (6 O)", "moved_from_there_Å": 0.73, "in_the_perfect_film_in_r²SCAN": {"C_Q_MHz": 5.04, "η": 0.47}, "C_Q_MHz": {"r²SCAN": 6.07, "LAK": 5.98, "HSE06": 6.25}, "η": {"r²SCAN": 0.69, "LAK": 0.84, "HSE06": 0.63}}, {"nucleus": "¹¹⁵In of atom 12", "is": "a metal with a share of the trapped electrons", "neighbours": "O at 2.16, 2.18, 2.25 and 2.38 Å; nearest metal Zn at 2.70 Å", "from_the_defect_Å": 5.1, "in_the_perfect_film": "O at 2.09, 2.12, 2.13, 2.14 and 2.29 Å; nearest metal Zn at 3.32 Å", "moved_from_there_Å": 0.23, "s_electrons_gained_in_r²SCAN": 0.18, "in_the_perfect_film_in_r²SCAN": {"C_Q_MHz": 78, "η": 0.93}, "C_Q_MHz": {"r²SCAN": -196, "LAK": -214, "HSE06": -216}, "η": {"r²SCAN": 0.24, "LAK": 0.2, "HSE06": 0.2}}, {"nucleus": "⁶⁷Zn of atom 63", "is": "a metal with a share of the trapped electrons", "neighbours": "O at 1.91, 1.91 and 2.11 Å; nearest metal In at 2.70 Å", "from_the_defect_Å": 3.77, "in_the_perfect_film": "O at 1.89, 1.94, 2.01 and 2.06 Å; nearest metal Ga at 2.99 Å", "moved_from_there_Å": 0.59, "s_electrons_gained_in_r²SCAN": 0.06, "in_the_perfect_film_in_r²SCAN": {"C_Q_MHz": 24.1, "η": 0.51}, "C_Q_MHz": {"r²SCAN": -29.0, "LAK": -28.5, "HSE06": -29.8}, "η": {"r²SCAN": 0.03, "LAK": 0.11, "HSE06": 0.14}}], "other_atoms_within_4_Å": {"columns": "the atom (and its neighbours), its distance from the defect in Å, C_Q in MHz in the perfect film in r²SCAN, the same here in r²SCAN, LAK and HSE06, and η here in r²SCAN", "rows": ["O 131 (In2Ga) 1.86 4.26 3.55 3.32 3.74 0.65", "O 117 (InGaZn, was In3Zn) 2.40 2.57 6.10 5.77 6.24 0.47", "In 21 (6 O) 2.44 -233 262 258 272 0.30", "In 16 (6 O) 2.50 -119 181 181 190 0.48", "O 87 (InGa2) 2.81 5.78 5.88 5.51 6.10 0.12", "Ga 47 (4 O) 2.88 -14.0 21.8 21.9 22.7 0.43", "O 134 (In2Ga) 2.91 4.91 5.24 4.94 5.48 0.37", "Ga 36 (4 O, was 5 O) 2.91 -18.2 16.5 16.7 17.0 0.94", "O 101 (In2Zn2) 2.94 2.80 1.71 1.61 1.79 0.90", "O 147 (In2Zn) 2.94 6.14 5.05 4.69 5.27 0.42", "In 23 (6 O) 3.14 -66 -50 -49 -52 0.70", "In 17 (6 O) 3.28 183 199 196 208 0.82", "Zn 59 (4 O) 3.42 -20.6 -25.8 -26.2 -26.9 0.94", "O 154 (In3Zn) 3.55 -2.53 -2.60 -2.46 -2.65 0.24", "O 163 (In2GaZn) 3.57 3.14 3.30 3.15 3.43 0.75", "O 73 (InGaZn2) 3.60 -2.00 -2.68 -2.57 -2.74 0.29", "In 28 (5 O) 3.67 115 114 114 120 0.60", "O 77 (In2Zn2) 3.72 2.12 2.05 2.01 2.09 0.27", "Zn 67 (4 O) 3.74 -25.2 -23.7 -23.9 -25.3 0.59", "O 152 (In3Zn) 3.88 -2.12 -2.33 -2.25 -2.37 0.59", "O 113 (In2Ga2, was InGa2) 3.98 -2.95 2.60 2.45 2.72 0.47"]}, "run_times": ["r²SCAN ground state, with core levels and field gradients, in VASP, 2 runs (168 to 169 atoms): 425 to 506 s each on 16 vCPUs (Intel Xeon).", "LAK ground state, with core levels and field gradients, in VASP (169 atoms): 543 s on 16 vCPUs (AMD EPYC).", "HSE06 ground state, with core levels and field gradients, in VASP (169 atoms): 2,413 s on 16 vCPUs (AMD EPYC)."]}